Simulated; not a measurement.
{"series": "Wet etching by NH₂OH, by its O, with 3 further water molecules: M(OH)₂(H₂O)–OM(OH)₂(H₂O)", "what_changes": "the element M", "about": "These values are gathered from the members' own records, and the series may have further members that aren't given here. A pair of members is compared in the methods that have both. The methods disagree on it if two put it in opposite orders, each by more than any stated margin, and it's otherwise too close to tell if one is within that margin. Signs are counted likewise. A percentage is null where the mean size is within the margin. Agreement between methods doesn't show that they're right.", "quantities": [{"quantity": "the free-energy barrier at 25 °C, in kJ/mol, as the largest rise from the separate reactants, their complex or an intermediate", "methods_and_checks": ["Each cluster is a free molecule, whose name gives the bond that breaks after a dash, or as atoms 1 and 2 of its SMILES, and one step's rate isn't a film's etch rate. The functionals' values are def2-TZVPD single points by PySCF 2.15.1, in SMD water unless another continuum is named, on B3LYP-D4's structures, which a learned potential proposed, and with B3LYP-D4's vibrations. Any CCSD(T) is Psi4 1.11's DLPNO, with MP2's correction to the basis limit and ωB97M-V's solvation. The separate reactants are the cluster alone, and the etchant with its waters, each at 1 mol/L but for water, which is pure. Every method's barrier is along the path whose top is the lowest found by ωB97M-V, though it may start from a minimum beside that path, and every method's highest free energy is on that same path, which needn't be the lowest by the other methods. These calculations missed their check against measurements. ωB97M-V's barriers are 13 kJ/mol (17%) off on average for molecules in water, and order 49 of 53 clearly different pairs rightly, but its differences are about as far off as the measured ones are large. Against films' etch rates it's 27 kJ/mol (30%) off for Si, Ge and their compounds, and 44 (54%) too low for metals' oxides. It orders only 24 of 35 clear pairs of films rightly, and wrongly makes nitride faster than silica in dilute HF, and Ge slower than Si in H₂O₂.", "A metal starts with at most four neighbours here, fewer than it has in many solids, and so may react far more easily than its film. Its levels include its uptake of water, which is taken to be fast, so they aren't like for like with a nonmetal's. It can take up only the case's own few waters, which it shares with any second metal, so it may still have too few."], "members": [{"member": "Ga(OH)₂(H₂O)–OGa(OH)₂(H₂O)", "note": "Binding first. The cluster's form has OH(Ga) and OH(Ga)(Ga) in place of the named form's O(Ga)(Ga) and OH₂(Ga), since none was found that is clearly lower by ωB97M-V.", "ωB97M-V": 29.9, "PBE0-D3(BJ)": 29.7, "r²SCAN-D4": 26.4, "LC-ωPBE-D3(BJ)": 29.3, "ωB97M-V in C-PCM": 32.2}, {"member": "In(OH)₂(H₂O)–OIn(OH)₂(H₂O)", "note": "Binding first. The cluster's form has OH(In) and OH(In)(In) in place of the named form's O(In)(In) and OH₂(In), since none was found that is clearly lower by ωB97M-V.", "ωB97M-V": 43.2, "PBE0-D3(BJ)": 53.0, "LC-ωPBE-D3(BJ)": 49.7, "ωB97M-V in C-PCM": 52.9}]}, {"quantity": "the path's highest free energy above the separate reactants at 25 °C, in kJ/mol", "methods_and_checks": ["Each cluster is a free molecule, whose name gives the bond that breaks after a dash, or as atoms 1 and 2 of its SMILES, and one step's rate isn't a film's etch rate. The functionals' values are def2-TZVPD single points by PySCF 2.15.1, in SMD water unless another continuum is named, on B3LYP-D4's structures, which a learned potential proposed, and with B3LYP-D4's vibrations. Any CCSD(T) is Psi4 1.11's DLPNO, with MP2's correction to the basis limit and ωB97M-V's solvation. The separate reactants are the cluster alone, and the etchant with its waters, each at 1 mol/L but for water, which is pure. Every method's barrier is along the path whose top is the lowest found by ωB97M-V, though it may start from a minimum beside that path, and every method's highest free energy is on that same path, which needn't be the lowest by the other methods. These calculations missed their check against measurements. ωB97M-V's barriers are 13 kJ/mol (17%) off on average for molecules in water, and order 49 of 53 clearly different pairs rightly, but its differences are about as far off as the measured ones are large. Against films' etch rates it's 27 kJ/mol (30%) off for Si, Ge and their compounds, and 44 (54%) too low for metals' oxides. It orders only 24 of 35 clear pairs of films rightly, and wrongly makes nitride faster than silica in dilute HF, and Ge slower than Si in H₂O₂.", "A metal starts with at most four neighbours here, fewer than it has in many solids, and so may react far more easily than its film. Its levels include its uptake of water, which is taken to be fast, so they aren't like for like with a nonmetal's. It can take up only the case's own few waters, which it shares with any second metal, so it may still have too few."], "members": [{"member": "Ga(OH)₂(H₂O)–OGa(OH)₂(H₂O)", "ωB97M-V": 14.6, "PBE0-D3(BJ)": 9.1, "r²SCAN-D4": 1.2, "LC-ωPBE-D3(BJ)": 15.3, "ωB97M-V in C-PCM": 3.3}, {"member": "In(OH)₂(H₂O)–OIn(OH)₂(H₂O)", "ωB97M-V": -23.0, "PBE0-D3(BJ)": -2.9, "LC-ωPBE-D3(BJ)": -12.7, "ωB97M-V in C-PCM": -40.4}]}, {"quantity": "the free energy of the whole reaction with the neutral reagent, between separate molecules with no explicit water at 25 °C, in kJ/mol", "methods_and_checks": ["Each cluster is a free molecule, whose name gives the bond that breaks after a dash, or as atoms 1 and 2 of its SMILES, and one step's rate isn't a film's etch rate. The functionals' values are def2-TZVPD single points by PySCF 2.15.1, in SMD water unless another continuum is named, on B3LYP-D4's structures, which a learned potential proposed, and with B3LYP-D4's vibrations. Any CCSD(T) is Psi4 1.11's DLPNO, with MP2's correction to the basis limit and ωB97M-V's solvation. The separate reactants are the cluster alone, and the etchant with its waters, each at 1 mol/L but for water, which is pure.", "Against eight measured equilibria, ωB97M-V's net reactions are 28 kJ/mol (109%) too favourable for the four in which HF replaces a borate's OH, and 6 (47%) off on average for the rest."], "members": [{"member": "Ga(OH)₂(H₂O)–OGa(OH)₂(H₂O)", "note": "The form of [OH][Ga]([OH])(<-[OH2])[O][Ga]([OH])([OH])<-[OH2] that is used has OH(Ga) and OH(Ga)(Ga) in place of the named form's O(Ga)(Ga) and OH₂(Ga), since none was found that is clearly lower by ωB97M-V. The form of N[O][Ga]([OH])([OH])<-[OH2] that is used has NH₃(O) and OH(Ga) in place of the named form's NH₂(O) and OH₂(Ga), since none was found that is clearly lower by ωB97M-V.", "ωB97M-V": 15.6, "PBE0-D3(BJ)": 16.6, "r²SCAN-D4": 16.3, "LC-ωPBE-D3(BJ)": 14.8, "CCSD(T)": 13.1, "ωB97M-V in C-PCM": 20.2}, {"member": "In(OH)₂(H₂O)–OIn(OH)₂(H₂O)", "note": "The form of [OH][In]([OH])(<-[OH2])[O][In]([OH])([OH])<-[OH2] that is used has OH(In) and OH(In)(In) in place of the named form's O(In)(In) and OH₂(In), since none was found that is clearly lower by ωB97M-V. The form of N[O][In]([OH])([OH])<-[OH2] that is used has NH₃(O) and OH(In) in place of the named form's NH₂(O) and OH₂(In), since none was found that is clearly lower by ωB97M-V.", "ωB97M-V": 20.5, "PBE0-D3(BJ)": 19.5, "r²SCAN-D4": 20.6, "LC-ωPBE-D3(BJ)": 17.6, "CCSD(T)": 19.2, "ωB97M-V in C-PCM": 23.8}], "agreement": {"margin": 4.0, "all methods": {"on_each_member's_sign": {"agree": 2, "disagree": 0}, "on_each_pair's_order": {"agree": 0, "disagree": 0, "too_close_to_tell": 1}}, "PBE0-D3(BJ) against ωB97M-V": {"on_each_member's_sign": {"agree": 2, "disagree": 0}, "on_each_pair's_order": {"agree": 0, "disagree": 0, "too_close_to_tell": 1}, "mean_difference": 0.0, "mean_absolute_difference_as_percent_of_the_mean_size": 5.5, "mean_absolute_difference_in_changes_between_members_as_percent_of_their_mean_size": 40.8}, "r²SCAN-D4 against ωB97M-V": {"on_each_member's_sign": {"agree": 2, "disagree": 0}, "on_each_pair's_order": {"agree": 1, "disagree": 0}, "mean_difference": 0.4, "mean_absolute_difference_as_percent_of_the_mean_size": 2.2, "mean_absolute_difference_in_changes_between_members_as_percent_of_their_mean_size": 12.2}, "LC-ωPBE-D3(BJ) against ωB97M-V": {"on_each_member's_sign": {"agree": 2, "disagree": 0}, "on_each_pair's_order": {"agree": 0, "disagree": 0, "too_close_to_tell": 1}, "mean_difference": -1.85, "mean_absolute_difference_as_percent_of_the_mean_size": 10.2, "mean_absolute_difference_in_changes_between_members_as_percent_of_their_mean_size": 42.9}, "CCSD(T) against ωB97M-V": {"on_each_member's_sign": {"agree": 2, "disagree": 0}, "on_each_pair's_order": {"agree": 1, "disagree": 0}, "mean_difference": -1.9, "mean_absolute_difference_as_percent_of_the_mean_size": 10.5, "mean_absolute_difference_in_changes_between_members_as_percent_of_their_mean_size": 24.5}, "ωB97M-V in C-PCM against ωB97M-V": {"on_each_member's_sign": {"agree": 2, "disagree": 0}, "on_each_pair's_order": {"agree": 0, "disagree": 0, "too_close_to_tell": 1}, "mean_difference": 3.95, "mean_absolute_difference_as_percent_of_the_mean_size": 21.9, "mean_absolute_difference_in_changes_between_members_as_percent_of_their_mean_size": 26.5}}}]}